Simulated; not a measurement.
{"formula": "PbZrO3", "space_group": "Cm", "property": "surface energy and band edges", "of": {"face": "(3 1 0)", "terminations": ["2 O, with Pb at 0.36 Å beneath it as cut", "O, with Zr at 0.16 Å beneath it as cut"]}, "method": {"name": "r²SCAN on a slab", "program": "dft"}, "notes": ["The slab's two sides differ, so its energy and stress are their means, and any pair of numbers is in the order of the terminations.", "The slab is bare and stoichiometric. A learned potential (PET-OMat) chose its cut.", "The values leave out spin–orbit coupling.", "The remaining notes are on the crystal's structure and ground state.", "The gap in r²SCAN is typically 20 to 30% too narrow, by our tests.", "With spin–orbit coupling a gap in r²SCAN is usually too narrow, so it needn't be nearer the real one than the gap without."], "caution": "Some of these results are doubtful; see the notes after them.", "structure": {"cell": {"a": 8.392, "b": 8.266, "c": 4.203, "beta": 90.61}, "sites": [["Pb", "2a", 0, 0, 0], ["Pb", "2a", 0.4842, 0, 0.9489], ["Zr", "4b", 0.2134, 0.2504, 0.521], ["O", "2a", 0.1611, 0, 0.5524], ["O", "2a", 0.713, 0, 0.5792], ["O", "4b", 0.1873, 0.233, 0.0392], ["O", "4b", 0.4516, 0.2192, 0.5635]], "relaxed_in": "r²SCAN", "starting_structure": "a calculated one from the Alexandria database", "slab": {"atoms": 60, "thickness_A": 15.9, "surface_cell": {"a": 4.2, "b": 13.09, "gamma": 89.8}}}, "values": {"mean_surface_energy_J_per_m2": null, "ionisation_energy_eV": null, "electron_affinity_eV": null}, "ground_state": {"method": "r²SCAN", "program": "dft", "energy_above_hull_meV_per_atom": 38, "magnetic_order": "none"}, "notes_on_the_results": {"notes": ["As cut, the slab has an electric field inside, from a polar cut or from charge that passes between its sides, and it wasn't relaxed. Another termination of this face needn't have one. Such a field tilts a slab's levels, and makes its energy depend on its thickness. So its figures are unreliable, and none is given as a value.", "The cut breaks 9.1 Pb–O (2.33 to 2.67 Å) and 7.3 Zr–O (2.02 to 2.22 Å) bonds per nm², besides 3.6 Pb–O (2.81 to 2.97 Å) contacts, for the two new faces together."], "on_the_method": {"known_error": "None applies, since it gives no value."}}, "run_times": {"this_property": ["The learned potential PET-OMat, first guess at the structure, which DFT may not use (10 atoms): 11 s on 4 vCPUs (AMD EPYC).", "The learned potential PET-OMat, screening and relaxations of candidate slabs, 5 runs (at most 128 atoms): from 95 s (1 face) to 9.0 min (12 faces) on 16 vCPUs, summing to 17 min.", "r²SCAN single point, 15 runs: from 23 s (60 atoms, 4 k-points, cell with vacuum) to 8.1 min (60 atoms, 80 k-points, cell with vacuum) on 16 vCPUs, summing to 28 min.", "r²SCAN single point, 5 runs: from 21 s (20 atoms, 54 k-points) to 41 s (10 atoms, 100 k-points) on 4 vCPUs (Intel Xeon), summing to 2.4 min.", "r²SCAN relaxation in a fixed cell, 2 runs (4 k-points, cell with vacuum): 43 s (100 atoms, 8 steps) and 51 s (60 atoms, 7 steps) on 16 vCPUs.", "r²SCAN single point with band energies (100 atoms, 9 k-points, bands at 20 k-points, cell with vacuum): 2.5 min on 16 vCPUs (Intel Xeon).", "r²SCAN single point with band energies, 2 runs (10 atoms, bands at 1 k-point): 9 s (45 k-points) and 10 s (54 k-points) on 4 vCPUs (Intel Xeon).", "HSE06 single point with band energies (10 atoms, 45 k-points, bands at 5 k-points): 16 s on 16 vCPUs (Intel Xeon).", "HSE06 single point (60 atoms, 4 k-points, cell with vacuum): 1.8 min on 16 vCPUs (Intel Xeon).", "Together these used 14 vCPU-hours.", "These runs were for 6 cuts of its faces together."]}}